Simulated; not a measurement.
{"formula": "K2Cr2HAsO10", "space_group": "P3_2", "property": "relaxed structure and formation energy", "method": {"name": "r²SCAN", "program": "dft", "known_error": "On oxides and halides in our tests, it missed measured formation enthalpies by 0.07 eV per atom and volumes by 1% on average. Its competing phases and elements may have used any of our builds. Put on one zero, their energies agreed within 0.13 meV per atom in nine of ten, but about one magnetic run in fifty ended in another state."}, "notes": ["The hull is built from a list of measured and predicted phases of these elements, in the same method. Most of those were relaxed by a learned potential and then loosely by DFT, which in a few left the potential's cell as it was.", "In our tests the cohesive energies of 22 transition metals missed by 0.4 eV per atom on average, and a compound carries its elements' errors in proportion.", "A label such as K1 counts that element's sites, in the structure's order.", "Our list of phases has no other structure of this formula, so none was compared.", "In a chromate or an alkali metal's vanadate, the gap in r²SCAN can be too wide, as four were by 15 to 23% in our tests."], "caution": "Some of these results are doubtful; see the notes after them.", "values": {"formation_energy_eV_per_atom": -1.759, "energy_above_hull_meV_per_atom": 7, "cohesive_energy_eV_per_atom": 4.4, "band_gap_eV": 3.12, "density_g_per_cm3": 2.8, "volume_Å3_per_atom": 15.52, "magnetic_order": "none", "dimensions_of_bonding": 3, "is_polar": true, "nearest_neighbours_Å": {"H–O": 1.02, "Cr–O": 1.6, "As–O": 1.63, "K–O": 2.7}, "neighbours": {"K1": "9 O at 2.78 to 3.02 Å", "K2": "8 O (7 at 2.70 to 2.84 and 1 at 3.27 Å) [1 more O at 3.51 Å]", "Cr1 and Cr2": "4 O (3 at 1.60 and 1 at 1.82 to 1.83 Å) [CrO₄ tetrahedron, uneven bonds]", "H": "1 O at 1.02 Å, facing 1 O at 1.52 Å (O–H···O 174°)", "As": "4 O (1 at 1.63, 1 at 1.70 and 2 at 1.72 Å) [AsO₄ tetrahedron, angles 98 to 117°]", "O1": "1 H at 1.02 Å, 1 As at 1.70 Å and 1 K at 2.78 Å", "O2, O4, O6, O8, O9 and O10": "1 Cr at 1.60 Å and 2 K at 2.70 to 3.02 Å", "O3": "1 H at 1.52 Å (bonded to another atom), 1 As at 1.63 Å and 1 K at 2.79 Å", "O5": "1 As at 1.72 Å, 1 Cr at 1.82 Å (As–O–Cr 128°) and 1 K at 2.95 Å", "O7": "1 As at 1.72 Å, 1 Cr at 1.83 Å (As–O–Cr 127°) and 2 K at 3.02 and 3.27 Å"}, "shortest_distances_of_other_pairs_Å": {"K–Cr": 3.49}, "lowest_mixture_of_other_formulas": [{"formula": "K2Cr2O7", "space_group": "C2/c", "share_of_atoms": 0.559, "formation_energy_eV_per_atom": -2.031, "structure_is_from": "the Materials Project"}, {"formula": "KH3As4O12", "space_group": "P1", "share_of_atoms": 0.312, "formation_energy_eV_per_atom": -1.324, "structure_is_from": "the Materials Project"}, {"formula": "KCr3O8", "space_group": "C2/m", "share_of_atoms": 0.094, "formation_energy_eV_per_atom": -2.062, "structure_is_from": "the Materials Project"}, {"formula": "H2O", "space_group": "Cmc2_1", "share_of_atoms": 0.023, "formation_energy_eV_per_atom": -1.045, "structure_is_from": "the Materials Project"}, {"formula": "O2", "space_group": "C2/m", "share_of_atoms": 0.012, "formation_energy_eV_per_atom": -0.028, "structure_is_from": "the Materials Project"}], "energy_above_that_mixture_meV_per_atom": 7}, "measured": ["Measured at 294 K: a = 7.696 Å and c = 14.617 Å (Weakley et al., Acta Crystallographica C, 2004; COD 2014586). The relaxed volume is 0.6% smaller. In the measured cell, the relaxed fractional coordinates put every atom but H within 0.15 Å of its measured place, and every H within 0.42 Å. A measured place of H is often rough, above all where it was found with X-rays, which hardly see H and put it too near the atom that it is bonded to.", "Measured: volume 15.61 Å³/atom (296 K, diffraction).", "Measured: volume 15.62 Å³/atom (294 K, diffraction)."], "structure": {"cell": {"a": 7.715, "c": 14.454}, "sites": [["K", "3a", 0.0018, 0.3888, 0], ["K", "3a", 0.461, 0.0093, 0.8278], ["Cr", "3a", 0.0093, 0.4259, 0.7577], ["Cr", "3a", 0.4295, 0.014, 0.5737], ["H", "3a", 0.0354, 0.0568, 0.4507], ["As", "3a", 0.0214, 0.8841, 0.9783], ["O", "3a", 0.0587, 0.0337, 0.3834], ["O", "3a", 0.0881, 0.5962, 0.3131], ["O", "3a", 0.1105, 0.0029, 0.8809], ["O", "3a", 0.1435, 0.6185, 0.8205], ["O", "3a", 0.177, 0.3595, 0.6987], ["O", "3a", 0.1499, 0.3901, 0.184], ["O", "3a", 0.352, 0.1669, 0.6387], ["O", "3a", 0.3802, 0.1373, 0.1558], ["O", "3a", 0.531, 0.4165, 0.3479], ["O", "3a", 0.554, 0.3994, 0.8356]], "relaxed_in": "r²SCAN", "before_relaxation": {"source": "a measured one from the Crystallography Open Database", "space_group": "P3_2", "cell": {"a": 7.696, "c": 14.617}, "sites": [["K", "3a", 0.0061, 0.3969, 0], ["K", "3a", 0.4519, 0.0211, 0.8273], ["Cr", "3a", 0.0042, 0.429, 0.7541], ["Cr", "3a", 0.4203, 0.0012, 0.578], ["H", "3a", 0.0535, 0.0256, 0.4682], ["As", "3a", 0.0218, 0.8922, 0.981], ["O", "3a", 0.0582, 0.0195, 0.3871], ["O", "3a", 0.0883, 0.5988, 0.3167], ["O", "3a", 0.1001, 0.0087, 0.8833], ["O", "3a", 0.1449, 0.6242, 0.8133], ["O", "3a", 0.169, 0.3559, 0.6944], ["O", "3a", 0.1692, 0.4012, 0.1901], ["O", "3a", 0.3399, 0.152, 0.6442], ["O", "3a", 0.3923, 0.1397, 0.1558], ["O", "3a", 0.5335, 0.4091, 0.3457], ["O", "3a", 0.5577, 0.4153, 0.8379]]}}, "notes_on_the_results": {"notes": ["DFT reaches this structure both by itself and after a learned potential has taken the relaxation's first steps. No distortion of lower symmetry was looked for, except any that an order of spins or orbitals brings, so the crystal may be unstable against one.", "Through its 4 O, each Cr shares a corner with 1 As. Through its 4 O, As shares corners with 2 Cr. That count leaves out K.", "The formation energy is relative to bcc K, antiferromagnetic bcc Cr, H₂ molecules, black As (not its usual form) and O₂ molecules.", "The relaxed crystal is itself among the listed phases, one from the Materials Project, and the Materials Project or the COD lists a sample in its space group.", "No moments survive from a start with parallel spins.", "Whether the band gap is direct is left open, since the calculated cell is nearly 2 copies of a smaller one, whose bands it folds together."]}, "run_times": {"relaxation_and_ground_state": ["The learned potential PET-OMat, first guess at the structure, which DFT may not use (48 atoms): 14 s on 4 vCPUs (AMD EPYC).", "r²SCAN single point, 3 runs (48 atoms): from 22 s (75 k-points) to 27 s (18 k-points, spin-polarised) on 16 vCPUs (AMD EPYC), summing to 73 s.", "r²SCAN relaxation, 2 runs (48 atoms): 31 s (18 k-points, 8 steps) and 38 s (9 k-points, 9 steps) on 16 vCPUs (Intel Xeon).", "r²SCAN single point with band energies, 2 runs (48 atoms, 18 k-points): 54 s (bands at 44 k-points) and 68 s (bands at 39 k-points) on 16 vCPUs.", "Together these used 71 vCPU-minutes."]}}